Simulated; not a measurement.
{"formula": "Ba2HgS3", "space_group": "Pnma", "property": "lattice thermal conductivity", "of": {"temperature_K": 300}, "method": {"name": "the phonons' Boltzmann equation with three-phonon, four-phonon and isotope scattering, and wave-like tunnelling between branches, on forces from r²SCAN+rVV10", "program": "The DFT code, phono3py 4.13 and FourPhonon 1.3, with our own scripts for the force constants", "known_error": "In our test of r²SCAN near 300 K on 44 crystals that are bonded in three dimensions, it lay typically 13% above single crystals' measured values and 50% above polycrystals', and one in ten was off by a factor of 2."}, "notes": ["The crystal is taken as perfectly ordered, and any mixing of its elements on one kind of site, as in a solid solution, would usually lower the conductivity, and greatly if their masses differ widely.", "The conductivity is a mean over directions, for the perfect lattice as it is at 0 K, whether or not that survives to this temperature.", "The force constants were fitted to the forces in 58 randomly displaced supercells, with Born charges found by perturbation theory with r²SCAN.", "The strongest bonds set the cubic forces' share, which says little of a loosely held atom.", "The carriers' medians are weighted by the heat that each mode carries, and that of the free path needn't be the product of the other two. These medians follow whichever modes still carry the heat, so more scattering can raise them.", "Branches are counted from the lowest at each wavevector.", "The phonons' mesh has 273 wavevectors, and a listed mode's share of the heat is that of all its equivalent wavevectors together. The modes nearest Γ also stand for the longer waves that the mesh misses, so their shares, and those of the lowest frequencies, depend on the mesh.", "Tunnelling between branches is in the conductivity, and is left out of the shares of the heat and of the medians.", "An element's sites are numbered in the order in which the structure lists them.", "Wavevectors q are in the reciprocal axes of the conventional cell.", "The values leave out spin–orbit coupling.", "The remaining notes are on the crystal's structure and ground state.", "The gap in r²SCAN+rVV10 is typically 20 to 30% too narrow, by our tests."], "structure": {"cell": {"a": 8.92, "b": 4.35, "c": 17.266}, "sites": [["Ba", "4c", 0.076, 0.25, 0.2149], ["Ba", "4c", 0.2411, 0.25, 0.9602], ["Hg", "4c", 0.1242, 0.25, 0.6329], ["S", "4c", 0.015, 0.25, 0.404], ["S", "4c", 0.189, 0.25, 0.7778], ["S", "4c", 0.3845, 0.25, 0.5717]], "relaxed_in": "r²SCAN+rVV10", "starting_structure": "a calculated one from the Materials Project"}, "values": {"conductivity_W_per_m_K": 1.4, "conductivity_by_axis_W_per_m_K": {"a": 1.2, "b": 1.7, "c": 1.1}, "isotopically_pure_conductivity_W_per_m_K": 1.4, "conductivity_in_100_nm_grains_W_per_m_K": 0.97, "conductivity_by_axis_within_one_100_nm_grain_W_per_m_K": {"a": 0.84, "b": 1.4, "c": 0.73}, "frequency_below_which_heat_is_carried_in_100_nm_grains_cm-1": {"50%": 36, "90%": 100}, "percent_of_heat_by_the_lowest_three_branches_in_100_nm_grains": 45, "lattice_thermal_diffusivity_mm2_per_s": 0.95, "isochoric_heat_capacity_MJ_per_m3_K": 1.42, "heat_carriers": {"median_free_path_nm": 32, "median_speed_km_per_s": 1.8, "median_lifetime_ps": 15, "percent_of_heat_capacity_that_carries_half_the_heat": 0.5}, "frequency_below_which_heat_is_carried_cm-1": {"50%": 30, "90%": 89}, "percent_of_heat_by_frequency_cm-1": {"0 to 20": 27, "20 to 40": 40, "40 to 60": 12, "60 to 80": 7, "80 to 100": 7, "100 to 120": 3, "over 120": 4}, "percent_of_heat_by_branch": {"1": 21, "2": 19, "3": 17, "4": 5, "5": 10, "6": 2, "7 to 72": 27}, "modes_that_carry_the_most_heat": [{"branch": 3, "at": "q = (0, 1/13, 0)", "equivalent_wavevectors": 2, "frequency_cm-1": 22, "speed_km_per_s": 3.6, "lifetime_ps": 46, "percent_of_heat": 4.2}, {"branch": 3, "at": "q = (1/7, 0, 0)", "equivalent_wavevectors": 2, "frequency_cm-1": 19, "speed_km_per_s": 3.5, "lifetime_ps": 49, "percent_of_heat": 3.5}, {"branch": 2, "at": "q = (0, 0, 1/3)", "equivalent_wavevectors": 2, "frequency_cm-1": 14, "speed_km_per_s": 2.1, "lifetime_ps": 95, "percent_of_heat": 3.4}, {"branch": 5, "at": "q = (1/7, 0, 1/3)", "equivalent_wavevectors": 4, "frequency_cm-1": 31, "speed_km_per_s": 3.4, "lifetime_ps": 23, "percent_of_heat": 3.3}, {"branch": 1, "at": "q = (1/7, 0, 0)", "equivalent_wavevectors": 2, "frequency_cm-1": 12, "speed_km_per_s": 2.1, "lifetime_ps": 110, "percent_of_heat": 3.2}, {"branch": 3, "at": "q = (0, 0, 1/3)", "equivalent_wavevectors": 2, "frequency_cm-1": 23, "speed_km_per_s": 3.5, "lifetime_ps": 30, "percent_of_heat": 3.0}, {"branch": 1, "at": "q = (1/7, 1/13, 0)", "equivalent_wavevectors": 4, "frequency_cm-1": 15, "speed_km_per_s": 1.8, "lifetime_ps": 70, "percent_of_heat": 2.7}, {"branch": 5, "at": "q = (1/7, 1/13, 1/3)", "equivalent_wavevectors": 8, "frequency_cm-1": 36, "speed_km_per_s": 2.9, "lifetime_ps": 14, "percent_of_heat": 2.7}], "heat_capacity_weighted_anharmonic_linewidth_percent_of_frequency": 3.7, "cubic_forces_at_classical_thermal_displacements_percent_of_harmonic": 24, "four_phonon_percent_of_heat_carrying_phonons_scattering": 7, "tunnelling_percent_of_conductivity": 11}, "ground_state": {"method": "r²SCAN+rVV10", "program": "dft", "energy_above_hull_meV_per_atom": 0, "magnetic_order": "none"}, "notes_on_the_results": {"notes": ["The conductivity would be 8% higher without four-phonon scattering, and 1% lower in the relaxation-time approximation.", "Our own correction for the longest sound waves, which phono3py's mesh samples poorly, gives 15% of the conductivity.", "The grains' walls are taken to scatter every phonon. The conductivity in grains includes 0.14 W/(m K) of tunnelling, which was calculated again with the walls' scattering added to the modes' widths. The values by axis within one grain include tunnelling.", "Tunnelling isn't calculated again for the mean values without four-phonon scattering and with one isotope of each element, but is held at 0.14 W/(m K).", "By the fitted force constants, the lowest optical mode at Γ is 33 cm⁻¹, moving the atoms mostly along b, with 57% of its kinetic energy on Hg, 32% on Ba (31% on Ba2) and 11% on S; and the lowest mode of the waves that double the cell, at q = (0, 0, 1/2), is 19 cm⁻¹, moving the atoms mostly along b, with 45% of its kinetic energy on Ba (23% on Ba2 and 21% on Ba1), 40% on Hg and 15% on S. Under 40 cm⁻¹ the fit can be off by tens of cm⁻¹, and can hide a weak instability. A mode can be low because its atoms are heavy, so these shares needn't show which atom is held most loosely.", "A separate calculation of its harmonic spectrum, by frozen waves, found no imaginary mode at its own wavevectors."]}, "run_times": {"this_property": ["Drawing of randomly displaced supercells: 2 s on 4 vCPUs (AMD EPYC).", "r²SCAN+rVV10 single point, 62 runs: from 14 s (96 atoms, 2 k-points) to 57 s (120 atoms, 6 k-points) on 16 vCPUs (AMD EPYC), summing to 23 min.", "r²SCAN DFPT permittivity and Born charges with their ground state (24 atoms, 30 k-points, further k-points of its own for the field's response): 90 s on 16 vCPUs (AMD EPYC).", "phono3py and FourPhonon, phonon Boltzmann transport with three-phonon scattering and randomly sampled four-phonon processes, after a fit of force constants to given forces (24 atoms, 273 three-phonon q-points): 4.5 min on 16 vCPUs (AMD EPYC).", "Together these used 7.8 vCPU-hours."]}}